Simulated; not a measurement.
{"formula": "Li", "space_group": "Im-3m", "property": "relaxed structure and ground state", "method": {"name": "optB88-vdW", "program": "VASP 6.6.1", "in_general": "The crystal is relaxed with density functional theory in VASP, a plane-wave PAW code, using optB88-vdW, a nonlocal van der Waals functional, with spin. DFT starts from a learned potential's guess (PET-MAD or PET-OMat) where that lies near the starting structure, and from the starting structure too where the guess goes far. A few collinear magnetic orders are tried wherever a moment survives, and the relaxation keeps the starting symmetry unless such an order lowers it. All this is at 0 K, for perfectly ordered crystals, without zero-point energy, spin–orbit coupling or a Hubbard U. VASP gives the energies, forces and stresses, and our own optimiser moves the atoms and the cell, with the stress corrected for the finite cutoff."}, "values": {"volume_Å3_per_atom": 20.07, "density_g_per_cm3": 0.57, "formation_energy_eV_per_atom": 0.0, "band_gap_eV": 0.0, "magnetic_order": "none"}, "structure": {"cell": {"a": 3.424}, "sites": [["Li", "2a", 0, 0, 0]], "relaxed_in": "optB88-vdW", "starting_structure": "a measured one from the Crystallography Open Database", "before_relaxation": {"space_group": "Im-3m", "cell": {"a": 3.509}, "sites": [["Li", "2a", 0, 0, 0]]}}, "measured": ["Measured at 293 K: a = 3.509 Å (Covington and Montgomery, The Journal of Chemical Physics, 1957; COD 9012448). The relaxed volume is 7.1% smaller."], "notes_on_the_results": {"notes": ["Relaxed Li: space group Im-3m, 1 atom in the primitive cell, 20.07 Å³ per atom, 0.57 g/cm³", "Neighbours: Li has 14 Li (8 at 2.97 and 6 at 3.42 Å).", "Formation energy: 0.000 eV per atom, from bcc Li (space group Im-3m).", "Magnetism: no moments survive from a start with parallel spins. The first, coarse run had moments, which died in the relaxation.", "Band gap (optB88-vdW): none, so it is a metal. The density of states at the Fermi level, averaged over about 0.1 eV, is 0.47 per eV per atom."]}, "run_times": {"this_calculation": ["VASP, optB88-vdW single point (1 atom, 6×6×6 k-mesh, spin-polarised, light settings): 9 s on 16 vCPUs (AMD EPYC).", "The learned potential PET-OMat, finite-difference Hessian to precondition DFT's relaxation, 3 runs (1 atom): 8 s each on 4 vCPUs (AMD EPYC), summing to 24 s.", "VASP, optB88-vdW relaxation, 3 runs (1 atom): from 26 s (18×18×18 k-mesh, 3 steps) to 46 s (13×13×13 k-mesh, spin-polarised, 4 steps) on 16 vCPUs, summing to 1.9 min.", "VASP, optB88-vdW single point with band energies (1 atom, 13×13×13 k-mesh, bands at 198 k-points): 13 s on 16 vCPUs (AMD EPYC).", "Together these used 38 vCPU-minutes."]}}